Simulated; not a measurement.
{"subject": "Diffusion of one Cu adatom on Mo(110), with half a layer of O in threefold hollows (2×1)", "series": ["Adatoms on Mo(110), with half a layer of O in threefold hollows (2×1), in which the adatom changes"], "substrate": "The cell has Mo₆₄O₈ and one adatom, in 10.89 × 10.89 Å at 109°, and is 23.3 Å high. The slab was cut from the bulk crystal, with 4 atomic layers. The lowest 2 are held at the bulk's places. Its lattice constants are r²SCAN+rVV10's. The pattern of O is borrowed from W(110). The clean slab was relaxed in each semilocal method, also from one random shake, which found nothing lower by over 0.02 eV.", "method": {"r²SCAN+rVV10": "Plane-wave PAW in the DFT code, with a cutoff of 570 eV (the middle of a smooth one), 3 × 3 k-points centred on Γ, Gaussian smearing of 0.15 eV extrapolated to zero, and a dipole correction. Sites and saddles were run without spin, unless a test of each found a lower magnetic state. Each site and saddle is converged to 0.03 eV/Å on DFT's own forces, and each saddle's DFT curvature along its path is negative or nearly zero, unless a doubt says otherwise. Forces had an SCF tolerance of 1e-6 eV an atom, which is looser than the default. Each energy had the default, and the program's search for lower electronic states.", "rev-vdW-DF2": "Converged in the same way in the same cell, with a cutoff of 510 eV. Its points began at r²SCAN+rVV10's, and it had no search of its own for other sites or paths.", "RPBE": "Converged in the same way in the same cell, with a cutoff of 510 eV. Its points began at r²SCAN+rVV10's, and it had no search of its own for other sites or paths.", "search": "The learned potential PET-MAD-S v1.6.0, corrected to this case's 21 r²SCAN+rVV10 points, proposed the structures. From 18 unlike places it found 1 site and traced 3 paths between sites. Exchange with the surface's atoms isn't covered. Every energy here is DFT's, but which sites a saddle joins, and the stability of each point in other directions, rest on that corrected potential.", "left_out": "The energies have no zero-point or thermal part, and no spin–orbit coupling. The cell is neutral, and the surface has no defects but those named."}, "known_errors": ["Against 87 measured barriers on flat faces, mostly of metals, r²SCAN+rVV10's median error is 26% (0.08 eV), more often too high than too low, which misses our mark of 20%. Between cases that share an adatom or a substrate and differ by over 0.1 eV, it has the right order in 169 of 186 pairs, with a mean error of 47% of the mean difference. The measurements have errors too, and those of different laboratories sometimes differ severalfold. Only 9 of them aren't on metals (Ge(001), Si(001), TiO2(110), graphene), and there the median error is 31% (0.09 eV), or 26% in PBEsol.", "Against 26 measured adsorption energies of metal atoms, nearly all on metals, r²SCAN+rVV10's median error is 26% (0.53 eV; always guessing the measured median gives 15%), and it binds too strongly in 21. That misses our mark of 10%.", "A harder search from other starts, begun on another potential, was made for 19 random cases of this sort (4 slower ones, on the less symmetric faces above all, had not ended, and may do worse). It changed 1 of 18 barriers by over 0.03 eV (+0.12 eV), and 3 more had a value in only one of the searches. Rearranged structures are only met by chance, and it met one over 0.1 eV below the usual search's lowest in 4 of those cases. In one its lowest site was 0.1 eV (3%) lower.", "Thicker or wider slabs of this sort weren't tried with an adatom."], "meanings": "An adsorption energy is from the clean slab and the free atom, and is negative where the atom binds. A barrier for hopping is the highest saddle on the lowest route that was found from the adatom's lowest site to a copy of it, less that site's energy. A structure counts as rearranged, and not as a site, if an atom of the slab has left its place, or if the adatom lies over 2 Å below where it would touch the slab from above (by covalent radii).", "energies_eV": {"barrier for hopping, in the easiest direction": {"r²SCAN+rVV10": 0.347, "rev-vdW-DF2": 0.304, "RPBE": 0.262}, "barrier for hopping, in any other direction": {"r²SCAN+rVV10": 1.267, "rev-vdW-DF2": 1.292, "RPBE": 1.286}, "adsorption energy": {"r²SCAN+rVV10": -3.004, "rev-vdW-DF2": -2.712, "RPBE": -2.149}}, "agreement_between_methods": ["The barrier for hopping spans 0.085 eV among these 3 methods, or 28% of their mean size.", "The adsorption energy spans 0.855 eV among these 3 methods, or 33% of their mean size.", "They agree on the sign of each energy that more than one of them gives."], "rates_per_second": {"about": "At 25, 100, 250 and 400 °C, for crossing one copy of that saddle from the site that its barrier counts from, by transition-state theory with no tunnelling or recrossing. Every method takes r²SCAN+rVV10's prefactors, which treat the adatom alone, on a held slab, as a quantum harmonic oscillator. The prefactors haven't been checked against measurements, and an error of 0.1 eV in a barrier changes a rate 49-fold at 25 °C and 5.6-fold at 400 °C.", "hopping, in the easiest direction": {"prefactor": "2.0e12, 2.0e12, 2.0e12, 2.0e12 (from vibrations of 1.9, 3.4 and 5.3 THz at the site, and 3.0 and 5.6 THz across the saddle)", "r²SCAN+rVV10": "2.8e6, 4.2e7, 9.3e8, 5.2e9", "rev-vdW-DF2": "1.5e7, 1.6e8, 2.4e9, 1.1e10", "RPBE": "7.6e7, 5.9e8, 6.1e9, 2.2e10", "fastest_over_slowest": "27, 14, 6.6, 4.3"}, "hopping, in any other direction": {"prefactor": "1.3e12, 1.3e12, 1.3e12, 1.3e12 (from vibrations of 1.9, 3.4 and 5.3 THz at the site, and 4.7 and 5.8 THz across the saddle)", "r²SCAN+rVV10": "4.8e-10, 9.7e-6, 7.9e-1, 4.1e2", "rev-vdW-DF2": "1.8e-10, 4.5e-6, 4.5e-1, 2.7e2", "RPBE": "2.3e-10, 5.4e-6, 5.2e-1, 3.0e2", "fastest_over_slowest": "2.6, 2.2, 1.7, 1.5"}}, "routes_in_r²SCAN+rVV10": {"barrier for hopping, in the easiest direction": "On the corrected potential the route has 1 move, of 2.7 Å, and advances by (-0.9, 2.6) Å.", "barrier for hopping, in any other direction": "On the corrected potential the route has 1 move, of 5.2 Å, and advances by (4.5, 2.6) Å."}, "sites_and_saddles_in_r²SCAN+rVV10": {"lowest site": {"nearest_neighbours_A": "1 Mo at 2.54, 1 Mo at 2.57, 1 Mo at 2.66", "height_over_the_clean_slab's_outermost_atom_A": 0.79, "most_displaced_atom_of_the_slab": "O, by 0.07 Å", "adatom's_Bader_charge_e": -0.01, "adatom's_Hirshfeld_moment_muB": 0.0, "change_in_the_work_function_eV": -0.36, "atoms_around_the_adatom_A": "Cu 0.00 0.00 0.00; Mo 0.55 1.50 -1.97; Mo -1.17 -1.27 -1.90; Mo 1.46 -1.14 -1.90; O -2.62 -0.32 -0.77; O 2.92 -0.29 -0.76; Mo -2.04 1.33 -1.88; O 2.02 2.29 -0.76; O -1.70 -2.90 -0.77; Mo 3.40 1.33 -1.91; Mo -0.26 0.09 -4.15"}, "saddle of the hop in the easiest direction": {"energy_over_the_lowest_site_eV": 0.347, "nearest_neighbours_A": "1 Mo at 2.46, 1 Mo at 2.55", "height_over_the_clean_slab's_outermost_atom_A": 0.99, "most_displaced_atom_of_the_slab": "O, by 0.09 Å", "adatom's_Bader_charge_e": 0.04, "adatom's_Hirshfeld_moment_muB": 0.0, "change_in_the_work_function_eV": -0.43, "adatom's_rough_share_of_the_motion_along_the_path": 0.98, "atoms_around_the_adatom_A": "Cu 0.00 0.00 0.00; Mo 1.17 0.21 -2.15; Mo -1.46 0.10 -2.09; O -2.05 -1.58 -0.97; O 2.63 1.06 -0.97; O -2.91 1.04 -0.98; Mo -0.56 -2.47 -2.09; Mo 0.23 2.76 -2.15; Mo 2.05 -2.36 -2.15; O 3.48 -1.53 -0.99; O 1.65 3.61 -0.99; Mo -2.37 2.66 -2.10"}, "saddle of the hop in another direction": {"energy_over_the_lowest_site_eV": 1.267, "nearest_neighbours_A": "1 O at 1.92, 1 O at 1.93, 1 Mo at 2.67", "height_over_the_clean_slab's_outermost_atom_A": 1.4, "most_displaced_atom_of_the_slab": "O, by 0.14 Å", "adatom's_Bader_charge_e": 0.7, "adatom's_Hirshfeld_moment_muB": 0.0, "change_in_the_work_function_eV": -0.86, "adatom's_rough_share_of_the_motion_along_the_path": 0.99, "atoms_around_the_adatom_A": "Cu 0.00 0.00 0.00; O 0.21 -1.40 -1.29; O -0.71 1.24 -1.30; Mo 0.72 0.31 -2.55; Mo -2.14 0.42 -2.60; Mo -1.24 -2.14 -2.58; Mo 1.63 -2.28 -2.51; Mo -0.20 2.87 -2.52"}}, "clean_surface": {"work_function_eV": {"r²SCAN+rVV10": 5.16, "rev-vdW-DF2": 5.37, "RPBE": 5.03}, "top_layer's_d_band_centre_from_the_Fermi_level_eV": {"r²SCAN+rVV10": {"Mo": -0.33}}}, "free_atom": {"moment_muB": {"r²SCAN+rVV10": 1.0, "rev-vdW-DF2": 1.0, "RPBE": 1.0}}, "run_times": ["r²SCAN+rVV10 relaxation of a clean slab (72 atoms): 1,120 s on 16 vCPUs (AMD EPYC).", "search for sites and paths on the learned potential PET-MAD-S v1.6.0 (73 atoms): 174 s on 8 vCPUs (Intel Xeon).", "r²SCAN+rVV10 single points that steer the search in the DFT code, 4 runs (73 atoms): 104 to 863 s each on 16 vCPUs (AMD EPYC, Intel Xeon, Intel Xeon 6975P-C).", "search for sites and paths on the learned potential PET-MAD-S v1.6.0, corrected to the DFT points so far, 2 runs (73 atoms): 270 to 447 s each on 8 vCPUs (AMD EPYC).", "r²SCAN+rVV10 points that settle a minimum, and its search for lower states, in the DFT code (73 atoms): 2,325 s on 16 vCPUs (Intel Xeon).", "r²SCAN+rVV10 points that settle a saddle, and its search for lower states, in the DFT code, 2 runs (73 atoms): 1,182 to 1,693 s each on 16 vCPUs (Intel Xeon, Intel Xeon 6975P-C).", "r²SCAN+rVV10 single point of a clean slab, with the search for lower states, in the DFT code (72 atoms): 972 s on 16 vCPUs (AMD EPYC).", "r²SCAN+rVV10 states of a free atom in the DFT code (1 atoms): 40 s on 8 vCPUs (AMD EPYC).", "r²SCAN+rVV10 single points for the adatom's vibrations in the DFT code, 3 runs (73 atoms): 318 to 704 s each on 16 vCPUs (AMD EPYC, AMD EPYC 9755).", "rev-vdW-DF2 relaxation of a clean slab, 2 runs (72 atoms): 62 to 429 s each on 16 vCPUs (AMD EPYC, Intel Xeon).", "rev-vdW-DF2 single point of a clean slab, with the search for lower states, in the DFT code (72 atoms): 368 s on 16 vCPUs (Intel Xeon).", "rev-vdW-DF2 states of a free atom in the DFT code (1 atoms): 20 s on 8 vCPUs (AMD EPYC).", "rev-vdW-DF2 points that settle a minimum, and its search for lower states, in the DFT code (73 atoms): 935 s on 16 vCPUs (AMD EPYC 9755).", "rev-vdW-DF2 points that settle a saddle, and its search for lower states, in the DFT code, 2 runs (73 atoms): 485 to 815 s each on 16 vCPUs (AMD EPYC 9755, Intel Xeon).", "RPBE relaxation of a clean slab, 2 runs (72 atoms): 64 to 455 s each on 16 vCPUs (AMD EPYC, Intel Xeon).", "RPBE single point of a clean slab, with the search for lower states, in the DFT code (72 atoms): 380 s on 16 vCPUs (Intel Xeon).", "RPBE states of a free atom in the DFT code (1 atoms): 12 s on 8 vCPUs (AMD EPYC).", "RPBE points that settle a minimum, and its search for lower states, in the DFT code (73 atoms): 520 s on 16 vCPUs (AMD EPYC).", "RPBE points that settle a saddle, and its search for lower states, in the DFT code, 2 runs (73 atoms): 515 to 590 s each on 16 vCPUs (Intel Xeon)."]}